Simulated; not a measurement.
{"formula": "BaAgSb", "space_group": "P6_3/mmc", "property": "band gap under pressure", "method": {"name": "r²SCAN+rVV10, from cells of slightly less and more volume with the shape and atoms relaxed, at 0 K", "program": "dft", "known_error": "In our tests of r²SCAN on nine mostly stiff crystals without moments, the gap's dE/d ln V was on average 1.0 eV from the measured one and its dE/dP 7 meV per GPa, though a soft crystal's error per GPa can be many times that."}, "notes": ["The remaining notes are on the crystal's structure and ground state.", "With spin–orbit coupling a gap in r²SCAN+rVV10 is usually too narrow, so it needn't be nearer the real one than the gap without."], "caution": "Some of these results are doubtful; see the notes after them.", "values": {"gap_slope_with_pressure_meV_per_GPa": -22.9, "gap_slope_with_log_volume_eV": 1.0, "least_direct_gap_slope_with_log_volume_eV": null, "hydrostatic_bulk_modulus_GPa": 43.6}, "structure": {"cell": {"a": 4.843, "c": 9.202}, "sites": [["Ba", "2a", 0, 0, 0], ["Ag", "2c", "1/3", "2/3", 0.25], ["Sb", "2d", "1/3", "2/3", 0.75]], "relaxed_in": "r²SCAN+rVV10", "starting_structure": "a calculated one from the Materials Project"}, "ground_state": {"method": "r²SCAN+rVV10", "program": "dft", "energy_above_hull_meV_per_atom": 0, "band_gap_eV": 0.26, "band_gap_with_spin_orbit_eV": 0.1, "magnetic_order": "none"}, "notes_on_the_results": {"notes": ["With 1% less and more volume (steps of 0.01 in ln V), and the shape and atoms relaxed, the pressure changes by +0.44 and −0.43 GPa, which is a bulk modulus of 43.6 GPa. Each 1% of volume changes a by 0.22% and c by 0.57%.", "The r²SCAN+rVV10 gap changes by −10 meV when squeezed and by +10 meV when stretched, so dE/d ln V is 1.00 eV and dE/dP is −22.9 meV per GPa.", "The least direct gap changes by +5 meV when squeezed and by −10 meV when stretched. Those make no single slope. The squeezed side alone gives a dE/d ln V of −0.46 eV and the stretched side −1.03, and neither counts as a result.", "Spin–orbit coupling more than halves the gap in r²SCAN+rVV10, so these values, which leave it out, may be far off.", "The remaining notes are on the crystal's structure and ground state.", "In r²SCAN+rVV10, a gap as narrow as this crystal's is often half the real one, or less."]}, "run_times": {"this_property": ["r²SCAN+rVV10 relaxation in a fixed cell, 5 runs (6 atoms, 256 k-points, 1 step): 9 to 12 s each on 4 vCPUs, summing to 56 s.", "r²SCAN+rVV10 single point with band energies, 2 runs (6 atoms, 196 k-points, bands at 84 k-points): 21 s each on 4 vCPUs (Intel Xeon).", "Together these used 6.5 vCPU-minutes."]}}